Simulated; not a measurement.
{"fragment": "OH", "formula": "HO", "face": "Cu(111)", "about": "Part of a network of reactions for the thermal atomic layer deposition of Cu on itself. The slab was cut from the crystal at rev-vdW-DF2's lattice (a = 3.608 Å), and is 6.2 Å thick, with its lowest 50% of atoms held. In rev-vdW-DF2's tests of this slab with Cl, CO and an adatom, a finer k-mesh than the energies' moved an energy of adsorption by up to 0.02 eV (1.4%), a wider cell (where the site was the same) by 0.03 eV (2.2%), and more held layers by 0.04 eV (3.0%), where the percentages are of those energies' mean size.", "method": "Plane-wave PAW DFT. rev-vdW-DF2 made the structures and vibrations, from starts that learned potentials proposed, and r²SCAN+rVV10, optB88-vdW and RPBE are single points on those structures. optB88-vdW is close kin to rev-vdW-DF2, so their agreement shows little, and RPBE has no dispersion, so it binds large fragments too weakly. A star marks what is adsorbed. Each fragment is alone in its cell on a clean face, where a film that grows is crowded and rough. Energies are electronic, with no zero-point energy unless they say so. The slab is Cu64, with its lowest 32 atoms held, in a cell of 0.90 nm² by 22.5 Å, with a dipole correction. Its k-mesh is 2×2 shifted for structures and 4×4 shifted for energies, which are extrapolated from a Gaussian smearing of 0.2 eV. Each energy had a search for lower electronic states. rev-vdW-DF2's also tested for a magnet, and the other methods have spin only where it found one. Free molecules and solids were relaxed in rev-vdW-DF2 too, in cells and meshes of their own, and each method has one cutoff for them and the slab. Atoms count as bonded within 1.22 times the sum of their covalent radii plus 0.1 Å, and hollows of different stacking aren't told apart. Wavenumbers are with the slab held still, so by the reduced mass the stretch of a bond to one of its atoms is too low, by up to about half where that atom is much the lighter.", "search": "The learned potential PET-MAD relaxed 32 starts, which were made by docking it at random sites. It then tried 16 changes to the lowest. Another learned potential relaxed 48 more starts. DFT relaxed 2 of the proposed structures.", "known_errors": ["Against 9 binding energies of H, O and small molecules on Ru, Rh and Ir, derived from measurements, the mean absolute error was 0.33 eV (29% of the mean size) in rev-vdW-DF2, 0.49 (43%) in r²SCAN+rVV10, 0.33 (29%) in optB88-vdW and 0.29 (25%) in RPBE. In rev-vdW-DF2, all of them were too strong. RPBE's error is mostly that of NH₃ and two alkanes, which it binds too weakly or not at all. In rev-vdW-DF2, 7 differences between them of over 0.2 eV (0.61 on average) were 25% off, and 100% had the right sign. So rev-vdW-DF2 missed our pass mark (0.2 eV and 25%, with differences under 50% off and 85% right in sign). Trends between faces are barely tested. No measured case had a halogen, a precursor or a large ligand, or was on Mo or a compound.", "A random 75 early fragments were searched again, about three times as hard and from another seed. In rev-vdW-DF2 that found a state over 0.1 eV lower (3% of a mean formation energy) in 6 of them, by at most 0.8 eV. The larger ones among them had had about 50 to 65 starts on PET-MAD, where later ones have 112."], "formation_energy_eV": {"reaction": "H2O(g) → OH* + 0.5 H2(g)", "rev-vdW-DF2": -0.09, "r²SCAN+rVV10": -0.36, "optB88-vdW": -0.14, "RPBE": 0.44, "range": "0.80 eV, 311% of their mean size (0.27 eV without RPBE)", "signs": "differ, but only by RPBE's"}, "in_rev-vdW-DF2": {"bonded": "O to 3 Cu", "bonds_to_the_slab_Å": {"O1–Cu(s)": [2.02, 2.02, 2.03]}, "own_bonds_Å": {"O1–H2": 0.97}, "bader_charge_e": -0.58, "bader_charges_e": {"O1": -1.15, "H2": 0.56}, "work_function_eV": {"clean": 5.02, "with_it": 4.58}, "d_band_centre_of_the_bonded_atoms_when_clean_eV": -2.44, "largest_move_of_a_slab_atom_Å": 0.12, "wavenumbers_cm-1": "229 239 360 498 513 3651", "poses_and_their_eV_above_it_on_the_structures_mesh": [["O to 3 Cu", 0.0], ["O to 3 Cu", 0.07]], "structure_Å": "O1 0.00 0.00 1.32; H2 0.02 -0.01 2.29; Cu(s) 1.35 0.80 0.05; Cu(s) -0.01 -1.57 0.05; Cu(s) -1.37 0.79 0.05"}, "run_times": ["a search for a fragment's poses with the learned potential PET-MAD (66 atoms): 96 s on 16 vCPUs (AMD EPYC).", "relaxations with a learned potential, and not DFT (66 atoms): 3 s on one shared H100.", "rev-vdW-DF2 relaxation of a slab, 3 runs (64 to 66 atoms): 31 to 39 s each on 16 vCPUs (AMD EPYC).", "rev-vdW-DF2 single point on a slab, with a search for lower electronic states, 3 runs (64 to 66 atoms): 61 to 350 s each on 16 vCPUs (AMD EPYC, Intel Xeon).", "r²SCAN+rVV10 single point on a slab, with a search for lower electronic states, 2 runs (64 to 66 atoms): 149 to 156 s each on 16 vCPUs (AMD EPYC).", "optB88-vdW single point on a slab, with a search for lower electronic states, 2 runs (64 to 66 atoms): 51 to 86 s each on 16 vCPUs (AMD EPYC, Intel Xeon).", "RPBE single point on a slab, with a search for lower electronic states, 2 runs (64 to 66 atoms): 42 to 52 s each on 16 vCPUs (AMD EPYC).", "rev-vdW-DF2 force constants of an adsorbate by finite differences in the DFT code (66 atoms): 160 s on 16 vCPUs (AMD EPYC)."]}